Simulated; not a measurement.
{"formula": "Sc2AuSi3", "space_group": "Fmmm", "property": "optical response and colour of a metal", "method": {"name": "r²SCAN", "program": "dft", "known_error": "In our tests on 21 metals, its reflectance near 633 nm missed the measured one by 4 percentage points in the median, but by 19 to 28 in copper, TiN and AuAl₂, and in an earlier test by 38 in VN."}, "notes": ["The spectrum is that of independent particles, without local fields or spin–orbit coupling. The free electrons' damping isn't calculated, but taken as 0.1 eV. The transitions between bands are smeared by 0.1 eV, and their lifetimes, which would smooth peaks and dips, are left out.", "A reflectance is a flat surface's at normal incidence, and the colour is that of its mirror reflection in daylight. They and ε are means over polarisations. The film is free-standing and has that mean ε, and the sunlight is AM1.5G. The sphere is far smaller than the wavelength, and a value for a range is a mean over photon energy. The dip is the lowest clear local minimum from 390 to 750 nm, and its place is only rough.", "The lowest plasmon is taken as the first energy at which ε₁ rises through zero with an ε₂ under 2, or under 5 if that zero is sharp. The strongest peak of energy loss can lie far higher. Over 8 eV ε₁ often grazes zero, so the plasmon can be many eV wide, and another zero could have counted. Its energy hasn't been tested against measurement."], "values": {"unscreened_plasma_energy_of_free_electrons_eV": 2.83, "least_unscreened_plasma_energy_over_polarisations_eV": 2.65, "polarisation_of_plasmon_and_onset": "along c", "lowest_plasmon_eV": 16.39, "interband_onset_eV": null, "reflectance_percent": {"450 nm": 48, "550 nm": 52, "633 nm": 52, "650 nm": 52}, "permittivity_at_633_nm": {"ε1": 6.8, "ε2": 23}, "dip_in_reflectance": {"wavelength_nm": 400, "reflectance_percent": 46}, "interband_ε2": {"0.5 eV": 47, "0.75 eV": 30, "1 eV": 26, "1.25 eV": 20, "1.5 eV": 22, "2 eV": 23, "3 eV": 15, "5 eV": 9.3}, "colour_CIELAB": {"L*": 77, "a*": -1, "b*": 4, "C*": 4}, "sunlight_absorbed_by_an_opaque_piece_percent": 47, "daylight_through_a_10_nm_film_percent": 21, "width_of_hyperbolic_range_eV": 0.0, "absorption_of_a_small_sphere_in_water_um2_per_um3": {"400 to 700 nm": 13, "700 to 1350 nm": 5.1}, "mean_interband_ε2_from_800_to_2500_nm": 27}, "structure": {"cell": {"a": 7.619, "b": 8.007, "c": 13.919}, "sites": [["Sc", "8f", 0.25, 0.25, 0.25], ["Sc", "8g", 0.2412, 0, 0], ["Au", "8i", 0, 0, 0.3329], ["Si", "8i", 0, 0, 0.1635], ["Si", "16m", 0, 0.2467, 0.0819]], "relaxed_in": "r²SCAN", "starting_structure": "a calculated one from the Alexandria database"}, "ground_state": {"method": "r²SCAN", "program": "dft", "energy_above_hull_meV_per_atom": 39, "magnetic_order": "none"}, "notes_on_the_results": {"notes": ["The free electrons' plasma energy is 2.83 eV (2.7 along a, 2.9 along b and 2.9 along c). The plasmon is given for light polarised along c, where the crystal conducts best. That polarisation's ε₁ first rises through zero at 0.71 eV, but with an ε₂ of 38 that is too damped to count as a plasmon. The lowest zero that is sharp, or has little loss, is the plasmon at 16.39 eV.", "For light polarised along c, the ε₂ of the transitions between bands is already over 1 at 0.3 eV, the lowest energy that is looked at, so no onset is given. A clear window, in which it stays under 1 just above the plasmon, is looked for only where the plasmon lies under 5 eV.", "At 633 nm, depending on the polarisation, it reflects 49% along a, 53% along b and 55% along c, a contrast of 5 points by the unrounded values.", "The absorption of a small sphere of it in water has no strong, clear peak between 0.5 and 5 eV, but rises to 51 μm² per μm³ by 5 eV. The sphere's plasmon needs ε₁ near −3.5 and a small ε₂.", "From 4.58 eV to 5.97 eV, ε₁ is negative for one polarisation and positive for another, and that is the widest of several such stretches. But to count as hyperbolic it has to be larger in size than ε₂ in both, and no such range is 0.05 eV wide. Within that stretch it comes nearest at 4.92 eV, where ε is 1.6 + 7.0i along a, −3.4 + 11i along b and −3.9 + 10i along c."]}, "run_times": {"this_property": ["r²SCAN single point with independent-particle optics (12 atoms, 288 k-points, 144-point k-mesh for the optics, 137 bands, k·p interpolation between the k-points): 98 s on 4 vCPUs (AMD EPYC)."]}}